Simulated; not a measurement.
{"formula": "CaCo2Ga5", "space_group": "Immm", "property": "electric field gradients and quadrupole couplings", "method": {"name": "r²SCAN", "program": "dft", "known_error": "In our tests on 74 crystals, 83 quadrupole couplings of various elements lay typically 10% from the measured ones, and within 25% four times in five, though small ones can be far off."}, "notes": ["The gradients are for atoms at rest. Vzz is the tensor's principal value of largest size. A coupling is the size of eQVzz/h, for the isotope's tabulated quadrupole moment Q (Stone, IAEA, INDC(NDS)-0833, 2021). A site's number counts its element's sites in the structure's order.", "The remaining notes are on the crystal's structure and ground state.", "r²SCAN puts the magnetic metals Cr, Fe and Co too low in energy beside many of their compounds, so one that has been made can seem unstable, most of all where that element is among its competing phases."], "caution": "Some of these results are doubtful; see the notes after them.", "values": {"sites": {"Ca": {"Vzz_1e21_V_per_m2": 2.12, "asymmetry": 0.33, "isotope": "43Ca", "quadrupole_coupling_size_MHz": 2.09, "highest_NQR_line_MHz": 0.443}, "Co": {"Vzz_1e21_V_per_m2": 0.8, "asymmetry": 0.68, "isotope": "59Co", "quadrupole_coupling_size_MHz": 8.15, "highest_NQR_line_MHz": 1.66}, "Ga1": {"Vzz_1e21_V_per_m2": -16.5, "asymmetry": 0.14, "Vzz_axis": "along c (towards a neighbouring Co)", "isotope": "69Ga", "quadrupole_coupling_size_MHz": 68.3, "highest_NQR_line_MHz": 34.3}, "Ga2": {"Vzz_1e21_V_per_m2": 6.84, "asymmetry": 0.59, "Vzz_axis": "along c", "isotope": "69Ga", "quadrupole_coupling_size_MHz": 28.3, "highest_NQR_line_MHz": 14.9}}}, "structure": {"cell": {"a": 3.908, "b": 6.83, "c": 9.87}, "sites": [["Ca", "2a", 0, 0, 0], ["Co", "4j", 0.5, 0, 0.271], ["Ga", "2d", 0.5, 0, 0.5], ["Ga", "8l", 0, 0.1971, 0.3415]], "relaxed_in": "r²SCAN", "starting_structure": "a calculated one from the Alexandria database"}, "ground_state": {"method": "r²SCAN", "program": "dft", "energy_above_hull_meV_per_atom": 78, "magnetic_order": "none"}, "notes_on_the_results": {"notes": ["By Löwdin's projections, Ga1's p orbital along the axis of Vzz holds 0.85 electrons, and the two across it 0.64 each on average; Ga2's p orbital along the axis of Vzz holds 0.68 electrons, and the two across it 0.77 each on average. These counts move charge from anions to cations, so they compare only between sites with like neighbours, and to about 0.03 electron. In our tests such counts followed large changes of a gradient, but not always those of about 10%.", "At Ca and Co, a coarser mesh of k-points may change the gradient by up to a quarter, or by 0.04 × 10²¹ V/m² where it is small."]}, "run_times": {"this_property": ["r²SCAN single point with electric field gradients, 2 runs (8 atoms): 10 s (1,536 k-points) and 28 s (3,600 k-points) on 16 vCPUs (AMD EPYC).", "r²SCAN single point (8 atoms, 720 k-points): 35 s on 4 vCPUs (AMD EPYC).", "Together these used 12 vCPU-minutes."]}}